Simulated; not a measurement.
{"material": "amorphous SiO₂/largely crystalline HfO₂ with an oxide layer of 75% Ho and 25% Ba", "family": "dipole layers between amorphous silica and largely crystalline hafnia", "design": {"dopant": "Ba", "codopant": "Ho", "share": 75}, "added_cations_1e14_per_cm2": {"Ba": 1.81, "Ho": 5.44}, "method": "Learned potentials made this structure. NEP89 quenched the two films, and PET-MAD relaxed them, and then, with every mass set to 25 u, melted the middle of the stack at 5000 K, held it at 3200 K for 4.5 ps, cooled it to 1400 K in 9 ps and then to 100 K, and relaxed it. r²SCAN in our DFT code at 500 eV (PAW, Γ point, dipole correction) then relaxed it for up to 12 steps, towards 0.12 eV/Å. Atoms tagged 0 stayed where the potentials put them, and those tagged 2 moved as one body. The undoped stacks' and crystalline oxides' values were calculated beforehand in our DFT code, with the same PAW files. A threshold shift is the vacuum step of a blank, which is the same stack with a layer of HfO₂, less this stack's. The learned potential is poor for open 4f shells, so it melted Y in place of Ho, and only the DFT relaxation tells the two apart. There Ho is trivalent, with its 4f electrons held in the core, so their levels are left out of the gap.", "check_against_measurements": "This method missed its check: for six elements, differences between mean shifts were 0.32 V off, where 0.25 was allowed and predicting no change gives 0.44. That supports a large change's direction, and not its size. The other quantities are unchecked. No measured shift was compared for Ba. No measured shift was compared for Ho.", "limits": "There is no silicon channel, gate metal or fixed charge, and the layer was put at the interface by hand. The potentials have no explicit long-range electrostatics. PET-MAD's energies favour large dipoles more than r²SCAN's do, so it probably exaggerates differences between layers. The slab's free faces can set its gap. The melt's height is fixed by an assumed volume for each oxide, which the added thickness mostly repeats.", "note": "This is one small glass. Its step scatters from glass to glass by 0.6 to 1.2 V, depending on the layer, so only the mean of many is a prediction. A state's shares are as our DFT code divides it among the atoms, and another division would give other shares.", "caution": "Some of these results are doubtful; see the notes after them.", "zero_of_the_shifts": "The blank only adds HfO₂ to HfO₂, which should shift nothing, yet its vacuum step lies 0.26 ± 0.05 V from that of the stack with no layer, for an unknown cause. So the zero of these shifts is unsure by about that much, and those from the blank were mostly more negative than the measured ones.", "threshold_shift_of_all_cells_V": {"mean": -0.553, "standard_error": 0.078, "cells": 128, "mean_from_the_stack_with_no_layer": -0.289}, "r2SCAN": {"vacuum_step_hafnia_less_silica_eV": -1.163, "slab_gap_eV": 4.252, "highest_filled_state_shares": {"O": 0.95, "Si": 0.0, "Hf": 0.05, "Ho": 0.0, "Ba": 0.0}, "lowest_empty_state_shares": {"O": 0.51, "Si": 0.01, "Hf": 0.44, "Ho": 0.03, "Ba": 0.01}, "threshold_shift_V": -0.133, "largest_force_left_eV_per_angstrom": 0.064, "dopants": {"Ba": {"effective_coordination_number": 6.07, "oxygen_bond_angstrom": 2.706, "share_of_its_oxygens_on_Si": 0.55, "share_of_its_oxygens_on_Hf": 0.55}, "Ho": {"effective_coordination_number": 5.02, "oxygen_bond_angstrom": 2.216, "share_of_its_oxygens_on_Si": 0.48, "share_of_its_oxygens_on_Hf": 0.61}}, "Si_O_Si_bridges": 41, "oxygens_on_one_Si": 14, "O_O_bonds": 0}, "structure_from_the_learned_potentials": {"cell_angstrom": [10.5, 10.5, 29.0], "elements": "O O Si O O O O Si O O O Si O O O Si O Si Si O O O O O O O Si O Si Si O O O Si O O Si O Si O Si O O O O Si O O Si O Si O O O O Si O O Si O O Si Si O O Si Si O Si Si O O O O Hf O O O O O O O O O Hf Hf O Hf Hf O O Hf O Hf O O O Hf O Hf Hf O O O O O O Hf Hf O O O Hf Hf O O Hf O Hf O O Hf O O O Hf O O O O Hf Hf O Hf O O O Hf O O O O Hf Hf Ho O O Ho O Ho O O Ho O Ho O O Ba Ho O O Ba O", "tags": "1000100110000110010010110010011010101111100110011111001110000100111100112212111222122212111221121121212122212211121212112222122111122211211121211111111111111111111", "positions_angstrom": [[6.553, 9.334, 9.781], [10.329, 9.98, 5.305], [3.38, 1.358, 6.008], [6.757, 5.049, 8.202], [1.762, 8.947, 12.096], [6.169, 8.656, 5.505], [4.841, 9.188, 7.687], [1.094, 8.145, 10.855], [7.45, 2.414, 11.716], [3.032, 5.545, 5.08], [8.821, 7.913, 5.381], [7.364, 7.682, 6.048], [7.902, 3.769, 6.233], [7.894, 7.226, 10.194], [3.374, 2.15, 10.412], [0.332, 0.782, 6.123], [10.494, 8.426, 7.413], [4.194, 2.084, 9.024], [10.331, 9.633, 8.502], [9.469, 2.91, 8.229], [10.445, 2.591, 10.678], [4.723, 3.605, 8.829], [4.614, 6.208, 9.45], [5.154, 0.798, 9.359], [10.488, 4.592, 6.525], [1.016, 7.548, 5.114], [10.012, 3.671, 9.553], [3.54, 8.05, 5.742], [9.413, 3.357, 6.668], [3.748, 7.22, 10.398], [6.944, 5.178, 16.407], [0.295, 0.471, 7.727], [0.512, 2.928, 13.424], [10.304, 8.426, 5.783], [9.686, 10.04, 15.415], [1.853, 0.997, 5.688], [2.632, 9.726, 13.171], [3.504, 8.544, 13.919], [3.194, 1.633, 11.935], [8.794, 4.43, 10.286], [8.336, 6.055, 16.465], [9.912, 2.078, 5.801], [6.963, 6.157, 5.745], [6.226, 4.564, 10.745], [0.757, 4.596, 9.005], [3.625, 4.202, 5.846], [1.872, 6.428, 7.245], [0.77, 9.322, 9.767], [7.729, 8.383, 9.15], [4.103, 8.797, 10.119], [5.579, 4.895, 9.321], [1.635, 1.182, 11.894], [3.558, 1.579, 7.615], [3.666, 2.724, 5.156], [3.606, 2.738, 13.03], [5.092, 9.683, 9.2], [3.823, 0.197, 12.48], [4.324, 0.111, 5.541], [2.386, 6.914, 5.762], [5.187, 4.408, 6.214], [7.48, 7.823, 7.648], [3.589, 6.925, 13.525], [4.714, 9.126, 6.086], [2.556, 3.998, 7.07], [10.414, 7.297, 11.455], [0.256, 1.968, 12.124], [7.619, 3.981, 11.356], [1.905, 0.097, 14.344], [6.7, 4.818, 6.591], [1.29, 4.928, 7.481], [7.932, 4.837, 12.691], [8.831, 9.606, 9.071], [6.417, 5.743, 23.856], [1.167, 8.497, 22.095], [1.211, 0.697, 19.752], [1.159, 5.769, 21.904], [1.163, 9.865, 18.201], [0.427, 2.176, 18.693], [7.966, 8.778, 13.086], [4.671, 8.499, 22.084], [4.67, 0.524, 21.898], [6.418, 0.493, 23.851], [10.034, 4.555, 20.283], [2.915, 5.744, 23.85], [9.92, 9.617, 22.393], [8.165, 1.78, 23.488], [2.836, 4.588, 20.177], [8.166, 7.029, 23.485], [0.152, 1.17, 14.896], [4.489, 9.878, 18.1], [6.453, 4.878, 20.138], [4.667, 1.782, 23.482], [4.666, 3.248, 22.093], [4.666, 0.582, 19.823], [5.625, 2.504, 16.528], [9.917, 8.182, 23.92], [2.909, 7.088, 19.758], [6.354, 8.866, 18.258], [6.415, 8.184, 23.907], [4.535, 5.786, 19.833], [4.667, 7.034, 23.477], [3.155, 7.619, 16.742], [6.415, 2.934, 23.917], [5.425, 7.134, 18.575], [1.163, 3.245, 22.092], [9.914, 5.74, 23.856], [8.173, 8.494, 22.095], [9.885, 8.657, 18.753], [9.912, 4.364, 22.386], [9.914, 2.932, 23.913], [9.82, 7.08, 20.062], [1.042, 4.799, 18.035], [8.402, 5.531, 19.757], [2.914, 4.365, 22.386], [10.11, 9.899, 20.253], [2.92, 8.184, 23.907], [2.763, 8.607, 18.435], [9.92, 0.492, 23.864], [10.03, 3.344, 17.342], [0.933, 7.388, 18.14], [2.914, 2.933, 23.912], [2.92, 9.616, 22.382], [8.172, 0.518, 21.907], [4.668, 5.769, 21.9], [6.955, 0.409, 14.216], [1.165, 1.78, 23.484], [2.921, 0.492, 23.849], [9.695, 0.937, 12.83], [6.228, 8.836, 16.214], [6.177, 9.666, 20.134], [6.316, 3.418, 18.084], [6.417, 4.365, 22.387], [8.163, 3.241, 22.093], [1.164, 7.031, 23.484], [9.233, 2.264, 15.901], [3.008, 1.659, 19.255], [8.164, 5.768, 21.904], [1.1, 5.926, 19.774], [5.886, 2.03, 19.355], [2.881, 9.814, 20.256], [1.162, 0.522, 21.904], [1.369, 2.568, 16.045], [6.424, 9.617, 22.382], [7.925, 9.212, 15.062], [8.526, 6.89, 12.164], [8.377, 6.681, 18.007], [4.789, 6.217, 14.311], [2.69, 3.377, 17.944], [8.422, 7.221, 15.351], [4.857, 6.186, 16.416], [3.99, 6.837, 11.945], [8.256, 9.369, 17.944], [7.626, 0.272, 12.192], [8.328, 3.863, 18.369], [1.399, 6.32, 16.254], [2.174, 6.168, 13.95], [2.164, 7.133, 10.14], [4.592, 0.26, 15.502], [2.329, 3.895, 14.272], [2.992, 4.82, 16.162], [4.641, 4.585, 18.193], [7.15, 3.15, 14.497], [9.71, 5.169, 16.22]]}, "structure_after_r2SCAN": {"cell_angstrom": [10.5, 10.5, 29.0], "elements": "O O Si O O O O Si O O O Si O O O Si O Si Si O O O O O O O Si O Si Si O O O Si O O Si O Si O Si O O O O Si O O Si O Si O O O O Si O O Si O O Si Si O O Si Si O Si Si O O O O Hf O O O O O O O O O Hf Hf O Hf Hf O O Hf O Hf O O O Hf O Hf Hf O O O O O O Hf Hf O O O Hf Hf O O Hf O Hf O O Hf O O O Hf O O O O Hf Hf O Hf O O O Hf O O O O Hf Hf Ho O O Ho O Ho O O Ho O Ho O O Ba Ho O O Ba O", "tags": "1000100110000110010010110010011010101111100110011111001110000100111100112212111222122212111221121121212122212211121212112222122111122211211121211111111111111111111", "positions_angstrom": [[6.558, 9.272, 9.784], [10.329, 9.98, 5.305], [3.38, 1.358, 6.008], [6.757, 5.049, 8.202], [1.88, 8.998, 12.062], [6.169, 8.656, 5.505], [4.841, 9.188, 7.687], [1.157, 8.135, 10.886], [7.53, 2.496, 11.63], [3.032, 5.545, 5.08], [8.821, 7.913, 5.381], [7.364, 7.682, 6.048], [7.902, 3.769, 6.233], [8.138, 7.309, 10.191], [3.352, 2.12, 10.33], [0.332, 0.782, 6.123], [10.494, 8.426, 7.413], [4.232, 2.077, 8.991], [10.331, 9.633, 8.502], [9.469, 2.91, 8.229], [10.518, 2.658, 10.641], [4.723, 3.605, 8.829], [4.615, 6.244, 9.29], [5.234, 0.82, 9.318], [10.488, 4.592, 6.525], [1.016, 7.548, 5.114], [10.019, 3.713, 9.522], [3.54, 8.05, 5.742], [9.413, 3.357, 6.668], [3.785, 7.252, 10.271], [7.324, 5.259, 16.158], [0.295, 0.471, 7.727], [0.677, 3.112, 13.358], [10.304, 8.426, 5.783], [10.044, 10.076, 15.244], [1.853, 0.997, 5.688], [2.859, 9.723, 13.078], [3.82, 8.571, 13.722], [3.283, 1.66, 11.869], [8.8, 4.488, 10.215], [8.714, 6.139, 16.163], [9.912, 2.078, 5.801], [6.963, 6.157, 5.745], [6.209, 4.636, 10.721], [0.765, 4.632, 8.998], [3.625, 4.202, 5.846], [1.872, 6.428, 7.245], [0.682, 9.288, 9.822], [7.783, 8.406, 9.132], [4.089, 8.848, 10.069], [5.563, 4.916, 9.287], [1.712, 1.258, 11.952], [3.558, 1.579, 7.615], [3.666, 2.724, 5.156], [3.774, 2.76, 12.926], [5.13, 9.7, 9.184], [3.96, 0.23, 12.32], [4.324, 0.111, 5.541], [2.386, 6.914, 5.762], [5.187, 4.408, 6.214], [7.48, 7.823, 7.648], [3.891, 6.957, 13.357], [4.714, 9.126, 6.086], [2.556, 3.998, 7.07], [10.603, 7.212, 11.603], [0.369, 2.126, 12.102], [7.626, 4.074, 11.292], [2.23, 0.076, 14.316], [6.7, 4.818, 6.591], [1.29, 4.928, 7.481], [7.98, 4.916, 12.618], [8.799, 9.7, 8.986], [6.833, 5.896, 23.563], [1.583, 8.65, 21.802], [1.662, 0.837, 19.479], [1.574, 5.922, 21.611], [1.593, 10.05, 17.888], [0.914, 2.398, 18.532], [8.244, 8.926, 12.906], [5.086, 8.652, 21.791], [5.085, 0.677, 21.606], [6.833, 0.646, 23.558], [10.438, 4.744, 19.991], [3.33, 5.897, 23.557], [10.335, 9.77, 22.1], [8.581, 1.933, 23.196], [3.226, 4.729, 19.888], [8.582, 7.182, 23.193], [0.501, 1.208, 14.789], [4.911, 9.995, 17.82], [6.859, 5.022, 19.866], [5.083, 1.935, 23.189], [5.081, 3.4, 21.8], [5.108, 0.71, 19.54], [6.055, 2.55, 16.352], [10.332, 8.335, 23.628], [3.325, 7.226, 19.466], [6.745, 8.953, 17.975], [6.83, 8.337, 23.615], [4.938, 5.904, 19.552], [5.082, 7.187, 23.184], [3.577, 7.696, 16.497], [6.83, 3.087, 23.624], [5.85, 7.22, 18.304], [1.578, 3.398, 21.8], [10.33, 5.893, 23.563], [8.588, 8.647, 21.802], [10.297, 8.853, 18.425], [10.328, 4.517, 22.093], [10.329, 3.085, 23.62], [10.2, 7.273, 19.741], [1.44, 4.986, 17.778], [8.798, 5.701, 19.466], [3.329, 4.518, 22.093], [10.528, 10.061, 19.94], [3.336, 8.336, 23.614], [3.176, 8.75, 18.146], [10.336, 0.644, 23.572], [10.445, 3.487, 17.174], [1.348, 7.571, 17.87], [3.33, 3.086, 23.62], [3.336, 9.769, 22.089], [8.588, 0.671, 21.615], [5.084, 5.922, 21.607], [7.243, 0.481, 14.071], [1.581, 1.933, 23.192], [3.337, 0.645, 23.557], [9.813, 1.111, 12.831], [6.553, 8.85, 15.952], [6.594, 9.773, 19.848], [6.724, 3.527, 17.869], [6.832, 4.518, 22.094], [8.579, 3.394, 21.8], [1.579, 7.184, 23.192], [9.645, 2.251, 15.876], [3.463, 1.774, 18.951], [8.58, 5.921, 21.611], [1.494, 6.115, 19.5], [6.339, 2.168, 19.181], [3.297, 9.942, 19.967], [1.578, 0.675, 21.611], [1.759, 2.689, 15.862], [6.839, 9.77, 22.089], [8.25, 9.297, 14.876], [8.667, 6.944, 12.202], [8.761, 6.811, 17.683], [5.142, 6.295, 14.084], [3.072, 3.532, 17.742], [8.756, 7.267, 14.996], [5.249, 6.251, 16.169], [4.154, 6.816, 11.768], [8.63, 9.496, 17.604], [7.845, 0.372, 12.047], [8.731, 4.006, 18.139], [1.819, 6.434, 16.035], [2.483, 6.232, 13.825], [2.196, 7.164, 10.082], [4.924, 0.39, 15.273], [2.57, 3.981, 14.139], [3.39, 4.918, 15.958], [5.041, 4.673, 17.94], [7.676, 3.142, 14.402], [10.091, 5.248, 15.948]]}, "notes_on_the_results": {"known_limit": "Where our DFT code holds a lanthanide's 4f shell in the core, it uses pslibrary's PAW files with an added f projector. That projector was set by agreement with VASP, so a repeat in VASP isn't wholly independent. "}, "run_times": ["melt and quench of 2 cells with the learned potential PET-MAD, 64 runs (163 atoms): 2,783 to 5,676 s each on 4 vCPUs (AMD EPYC, Intel Xeon).", "r²SCAN relaxation in our DFT code, 128 runs (163 atoms): 131 to 1,271 s each on 16 vCPUs (AMD EPYC, Intel Xeon).", "HSE06 single point in our DFT code, 4 runs (163 atoms): 660 to 1,453 s each on 16 vCPUs (Intel Xeon)."]}